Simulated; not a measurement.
{"formula": "Sr2CrCl6", "space_group": "P2_1/c", "property": "orbital make-up of the electronic states", "method": {"name": "r²SCAN+U+rVV10 (U = 1 eV on Cr), with Löwdin's projections of the states", "program": "our DFT code", "known_error": "In our tests on eleven compounds of Cr to Ni, VASP's U, which acts on other orbitals than our DFT code's, gave the d states 1 to 9 points more of the valence edge, in one made the lowest empty state another band's, and moved the d states' centre up by up to 0.4 eV and the anion's p down by up to 0.6 in the five where those were compared, while another choice of orbitals often changes a share by 10 to 60% of itself."}, "notes": ["Our DFT code projects the states on free atoms' orbitals, made orthogonal by Löwdin's method, and our own script averages over energy, so counts and shares are approximate.", "A shell's centre is the mean energy of the middle 80% of its filled states, over all its element's atoms, and its marks are the means around their 10% and 90% points. Its count includes its share of the bonds, so a formally empty shell has one too.", "Energies are from the valence-band top, and states are counted down to −17 eV. A shell may have gaps between its marks, so its centre is a mean and needn't be a level. Weight in a distant band can pull a mark far out, and the centre too.", "The U lowers the filled states of the shell that it acts on and raises the empty ones, so these figures depend on its size.", "The shares of the highest filled and the lowest empty state are means over any states that are degenerate with them. Those within 0.3 eV can differ, since a flatter band nearby can outweigh that state.", "The rest of the states lies in shells that aren't named, such as most elements' outer s, or in no orbital, as between the atoms. Most metals' empty p shells aren't projected on, so their neighbours' counts and shares take in part of that weight.", "The empty d shell of Sr is projected on for the shares, and not for the counts.", "The d shell of Sr is wide enough to take in part of the neighbours' states, so its weight in the filled states can be too high.", "The remaining notes are on the crystal's structure and ground state.", "In our tests on five chlorides and bromides, the gap in r²SCAN with a U was up to 1.5 eV too narrow.", "r²SCAN+U+rVV10 can choose the wrong magnetic order, or give one to a crystal that really has none."], "caution": "The crystal's structure or ground state is in some doubt; see the notes after the results.", "values": {"filled_shells": {"Cr 3d": {"electrons_per_atom": 4.6, "centre_eV": -2.11, "lower_mark_eV": -4.8, "upper_mark_eV": -0.3}, "Cl 3p": {"electrons_per_atom": 5.7, "centre_eV": -3.81, "lower_mark_eV": -5.1, "upper_mark_eV": -2.7}}, "shares_within_0.3_eV_of_the_valence_band_top_percent": {"Cr 3d": 68, "Cl 3p": 26, "Sr 4d": 2, "the rest": 4}, "shares_within_0.3_eV_of_the_conduction_band_bottom_percent": {"Cr 3d": 70, "Cl 3p": 24, "Sr 4d": 1, "the rest": 5}, "shares_of_the_highest_filled_state_percent": {"Cr 3d": 66, "Cl 3p": 29, "Sr 4d": 1, "the rest": 4}, "shares_of_the_lowest_empty_state_percent": {"Cr 3d": 71, "Cl 3p": 23, "Sr 4d": 1, "the rest": 6}, "other_spins_edge_below_the_valence_band_top_eV": 2.42, "other_spins_edge_above_the_conduction_band_bottom_eV": 1.67, "top_and_bottom_have_opposite_spins": false}, "structure": {"cell": {"a": 6.33, "b": 7.773, "c": 10.987, "beta": 123.94}, "sites": [["Sr", "4e", 0.2857, 0.1145, 0.7409], ["Cr", "2a", 0, 0, 0], ["Cl", "4e", 0.1393, 0.0282, 0.25], ["Cl", "4e", 0.2223, 0.6831, 0.0583], ["Cl", "4e", 0.3736, 0.1573, 0.0516]], "relaxed_in": "r²SCAN+U+rVV10 (U = 1 eV on Cr)", "starting_structure": "a calculated one from the Alexandria database"}, "ground_state": {"method": "r²SCAN+U+rVV10", "program": "our DFT code", "energy_above_hull_meV_per_atom": 1, "magnetic_order": "ferromagnetic", "kind_of_order_is_decided_in_this_method": false}, "notes_on_the_results": {"notes": ["The remaining notes are on the crystal's structure and ground state.", "The magnetic order is undecided, since the lowest states are too close to rank with confidence.", "The gap depends on the order: in r²SCAN+U+rVV10 and on the same k-points, another state, with opposed spins and no net moment, has a gap that is 0.05 eV wider.", "The electrons with a U may settle in several states, and this is the lowest that a search found in this cell."]}, "run_times": {"this_property": ["Our DFT code, r²SCAN+U+rVV10 single point with density of states, 2 runs (18 atoms, 48 k-points, 378-point k-mesh for the density of states, spin-polarised): 1.9 to 2.3 min each on 16 vCPUs (Intel Xeon).", "Of these, the runs added for the analysis of the shells (methods run: r²SCAN+U+rVV10) used 31 vCPU-minutes.", "Of these, the runs added for the analysis of the band edges (methods run: r²SCAN+U+rVV10) used 37 vCPU-minutes.", "A calculation may also rest on runs that weren't added for it."]}}